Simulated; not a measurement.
{"formula": "La2Se2S", "space_group": "Cmc2_1", "property": "surface energy and band edges", "of": {"face": "(0 2 1)", "terminations": ["half a plane of Se, with La at 1.06 Å beneath it as cut", "half a plane of Se, with La at 0.12 Å beneath it as cut"]}, "method": {"name": "r²SCAN+rVV10 on a slab", "program": "dft"}, "notes": ["The cut leaves half of one plane on each side, and a face that ends in a whole plane can have very different values.", "The cut breaks 13.2 La–Se (2.98 to 3.26 Å) and 2.0 La–S (3.04 Å) bonds per nm², besides 1.0 La–Se (4.13 Å) contacts, for the two new faces together.", "The slab's two sides differ, so its energy and stress are their means, and any pair of numbers is in the order of the terminations.", "The slab is bare and stoichiometric. A learned potential (PET-OMat) chose its cut and starting positions, from which r²SCAN+rVV10 relaxed it, with its middle held.", "The remaining notes are on the crystal's structure and ground state.", "The gap in r²SCAN+rVV10 is typically 20 to 30% too narrow, by our tests."], "caution": "Some of these results are doubtful; see the notes after them.", "structure": {"cell": {"a": 4.279, "b": 17.675, "c": 7.38}, "sites": [["La", "4a", 0, 0.0532, 0], ["La", "4a", 0, 0.3154, 0.029], ["Se", "4a", 0, 0.3082, 0.4695], ["Se", "4a", 0, 0.4671, 0.2047], ["S", "4a", 0, 0.1095, 0.3643]], "relaxed_in": "r²SCAN+rVV10", "starting_structure": "a calculated one from the Alexandria database", "slab": {"atoms": 60, "thickness_A": 17.0, "surface_cell": {"a": 8.56, "b": 11.71, "gamma": 100.5}}}, "values": {"mean_surface_energy_J_per_m2": null, "ionisation_energy_eV": null, "electron_affinity_eV": null}, "ground_state": {"method": "r²SCAN+rVV10", "program": "dft", "energy_above_hull_meV_per_atom": 80, "magnetic_order": "none"}, "notes_on_the_results": {"notes": ["More than 3.5 Å below the face, neighbouring atoms move 0.5 Å against each other as the slab relaxes, so it may no longer be a piece of this crystal. So its figures are unreliable, and none is given as a value."], "on_the_method": {"known_error": "None applies, since it gives no value."}}, "run_times": {"this_property": ["The learned potential PET-OMat, first guess at the structure, which DFT may not use (10 atoms): 8 s on 4 vCPUs (AMD EPYC).", "The learned potential PET-OMat, screening and relaxations of candidate slabs, 4 runs (at most 128 atoms): from 30 s (1 face) to 5.4 min (13 faces) on 16 vCPUs, summing to 9.6 min.", "r²SCAN+rVV10 single point, 7 runs (cell with vacuum): from 16 s (30 atoms, 15 k-points) to 87 s (80 atoms, 6 k-points) on 16 vCPUs (Intel Xeon), summing to 7.0 min.", "r²SCAN+rVV10 single point, 8 runs: from 15 s (10 atoms, 45 k-points) to 80 s (50 atoms, 2 k-points, cell with vacuum) on 4 vCPUs (Intel Xeon), summing to 4.3 min.", "r²SCAN+rVV10 relaxation in a fixed cell, 5 runs (cell with vacuum): from 19 s (20 atoms, 12 k-points, 5 steps) to 1.8 min (60 atoms, 4 k-points, 7 steps) on 16 vCPUs (Intel Xeon), summing to 6.0 min.", "r²SCAN+rVV10 single point with band energies, 2 runs (cell with vacuum): 2.6 min (30 atoms, 15 k-points, bands at 26 k-points) and 9.9 min (80 atoms, 6 k-points, bands at 14 k-points) on 16 vCPUs (Intel Xeon).", "r²SCAN+rVV10 single point with band energies, 2 runs (10 atoms, bands at 1 k-point): 10 s (36 k-points) and 17 s (80 k-points) on 4 vCPUs (Intel Xeon).", "HSE06 single point (10 atoms, 80 k-points): 30 s on 16 vCPUs (AMD EPYC).", "HSE06 single point, 2 runs (cell with vacuum): 63 s (20 atoms, 6 k-points) and 88 s (50 atoms, 2 k-points) on 16 vCPUs (Intel Xeon).", "Together these used 11 vCPU-hours.", "These runs were for 5 cuts of its faces together."]}}